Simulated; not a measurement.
{"formula": "Ca2Ta2VO8", "space_group": "C2/c", "property": "magnetic ground state among collinear orders", "method": {"name": "r²SCAN+U (U = 1 eV on V)", "program": "dft", "known_error": "On oxides and halides with a U in our tests, it told rightly whether a magnet has a net moment or is an antiferromagnet in 158 of 184, missed measured ordered moments by 0.3 μB on average, and gave an order to 10 of 11 that really have none. Its competing phases and elements may have used any of our builds. Put on one zero, their energies agreed within 0.13 meV per atom in nine of ten, but about one magnetic run in fifty ended in another state."}, "notes": ["The moments are spins alone, and a site's is that within a sphere whose radius is about 0.4 of its atom's shortest bond.", "The values with spin–orbit coupling rest on a further run, with no atom moved and the spins started along c. All the others leave it out.", "In our tests on oxides, the gap in r²SCAN with a U missed measured ones by 0.5 eV on average, and was about as often too wide as too narrow."], "caution": "Some of these results are doubtful; see the notes after them.", "structure": {"cell": {"a": 18.749, "b": 6.277, "c": 5.441, "beta": 90.88}, "sites": [["Ca", "8f", 0.2079, 0.1807, 0.2454], ["Ta", "8f", 0.1114, 0.3504, 0.7615], ["V", "4e", 0, 0.1267, 0.25], ["O", "8f", 0.0575, 0.1473, 0.5918], ["O", "8f", 0.0694, 0.3732, 0.0968], ["O", "8f", 0.1816, 0.4419, 0.5047], ["O", "8f", 0.1845, 0.1514, 0.8457]], "relaxed_in": "r²SCAN+U (U = 1 eV on V)", "starting_structure": "a calculated one from the Materials Project"}, "values": {"magnetic_order": "antiferromagnetic", "kind_of_order_is_decided_in_this_method": true, "net_moment_μB_per_formula_unit": 0.0, "site_moments_μB": {"V": [2.22, -2.22]}, "with_spin_orbit": {"sizes_of_spin_moments_μB": {"V": 2.22}}, "without_it_on_the_same_k_points": {"sizes_of_spin_moments_μB": {"V": 2.22}}, "list_of_orders": [{"order": "spins opposed in all of the V–V pairs at 3.19 Å, all at 5.36 Å and none at 9.83 Å", "energy_meV_per_magnetic_atom": -45}, {"order": "the ground state's order (spins opposed in all of the V–V pairs at 3.19 Å, all at 5.36 Å and all at 9.83 Å)", "energy_meV_per_magnetic_atom": -45}, {"order": "spins opposed in all of the V–V pairs at 3.19 Å, none at 5.36 Å and half at 9.83 Å", "energy_meV_per_magnetic_atom": -44}, {"order": "spins opposed in half of the V–V pairs at 3.19 Å, half at 5.36 Å and all at 9.83 Å", "energy_meV_per_magnetic_atom": -22}, {"order": "parallel spins", "energy_meV_per_magnetic_atom": 0}]}, "ground_state": {"method": "r²SCAN+U", "program": "dft", "energy_above_hull_meV_per_atom": 95}, "notes_on_the_results": {"notes": ["By their coarse meshes of k-points, the list's energies can be several meV off.", "The lowest calculated mixture of competing phases rests on the fitted energy of V, with which that metal's compounds are usually off by 0.1 eV for each of its atoms, and seldom by over 0.3. Alloys and other metal-rich compounds of V are left out in r²SCAN+U, and one of them might lower the mixture.", "Spins are opposed in all of the V–V pairs at 3.15 Å. The spins form alternating (001) layers, 2.7 Å apart.", "This is the lowest state found from ten collinear starts. The list's distances and energies, per V, are from rougher runs with fewer k-points, on the structure relaxed from parallel spins. With the two compared states relaxed and with the full k-points, this state lies 50 meV per V below parallel spins. The list leaves out further states, from −22 up."]}}